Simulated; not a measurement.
{"formula": "K2NbBr4Cl2", "space_group": "C2/m", "property": "band gap", "method": {"name": "HSE06, without phonons or spin–orbit coupling", "program": "dft", "known_error": "In our one test on a magnet of a 4d or 5d metal HSE06's gap was about 2 eV wider than the measured one, and in 44 magnetic insulators of 3d metals it missed by 0.7 eV on average."}, "notes": ["Whether the gap is direct is judged in the zone of the magnetic cell, which is twice as large as the crystal's primitive cell and folds its bands.", "An atomic sphere holds only a third to three quarters of a 4d or 5d ion's spin.", "The remaining notes are on the crystal's structure and ground state.", "r²SCAN+rVV10 can choose the wrong magnetic order, or give one to a crystal that really has none."], "values": {"band_gap_eV": 1.65, "gap_type": "direct", "least_direct_gap_eV": 1.65, "sizes_of_the_largest_moments_within_atomic_spheres_μB": {"Nb": 0.62}}, "structure": {"cell": {"a": 12.067, "b": 7.49, "c": 7.571, "beta": 129.49}, "sites": [["K", "4i", 0.2495, 0, 0.7725], ["Nb", "2a", 0, 0, 0], ["Br", "8j", 0.032, 0.2446, 0.2735], ["Cl", "4i", 0.2508, 0, 0.2016]], "relaxed_in": "r²SCAN+rVV10", "starting_structure": "a calculated one, made by putting other elements into a structure from the Materials Project or the Crystallography Open Database and relaxing it with the learned potential PET-OMat"}, "ground_state": {"method": "r²SCAN+rVV10", "program": "dft", "energy_above_hull_meV_per_atom": 0, "band_gap_eV": 0.55, "magnetic_order": "antiferromagnetic"}, "run_times": {"this_property": ["HSE06 single point with band energies (18 atoms, 18 k-points, bands at 8 k-points, spin-polarised): 34 s on 32 vCPUs (AMD EPYC)."]}}